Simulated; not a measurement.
{"formula": "NbRuRhGa", "space_group": "I-4m2", "property": "optical response and colour of a metal", "method": {"name": "r²SCAN", "program": "dft", "known_error": "In our tests on 21 metals, its reflectance near 633 nm missed the measured one by 4 percentage points in the median, but by 19 to 28 in copper, TiN and AuAl₂, and in an earlier test by 38 in VN."}, "notes": ["The spectrum is that of independent particles, without local fields or spin–orbit coupling. The free electrons' damping isn't calculated, but taken as 0.1 eV. The transitions between bands are smeared by 0.1 eV, and their lifetimes, which would smooth peaks and dips, are left out.", "A reflectance is a flat surface's at normal incidence, and the colour is that of its mirror reflection in daylight. They and ε are means over polarisations. The film is free-standing and has that mean ε, and the sunlight is AM1.5G. The sphere is far smaller than the wavelength, and a value for a range is a mean over photon energy.", "The lowest plasmon is taken as the first energy at which ε₁ rises through zero with an ε₂ under 2, or under 5 if that zero is sharp. The strongest peak of energy loss can lie far higher. Over 8 eV ε₁ often grazes zero, so the plasmon can be many eV wide, and another zero could have counted. Its energy hasn't been tested against measurement."], "caution": "Some of these results are doubtful; see the notes after them.", "values": {"unscreened_plasma_energy_of_free_electrons_eV": 4.48, "least_unscreened_plasma_energy_over_polarisations_eV": 1.77, "polarisation_of_plasmon_and_onset": "along c", "lowest_plasmon_eV": 14.91, "interband_onset_eV": null, "reflectance_percent": {"450 nm": 60, "550 nm": 55, "633 nm": 52, "650 nm": 52}, "permittivity_at_633_nm": {"ε1": 20, "ε2": 26}, "interband_ε2": {"0.5 eV": 8.1, "0.75 eV": 11, "1 eV": 13, "1.25 eV": 15, "1.5 eV": 20, "2 eV": 25, "3 eV": 33, "5 eV": 12}, "colour_CIELAB": {"L*": 79, "a*": 0, "b*": -5, "C*": 5}, "sunlight_absorbed_by_an_opaque_piece_percent": 44, "daylight_through_a_10_nm_film_percent": 14, "width_of_hyperbolic_range_eV": 0.82, "absorption_of_a_small_sphere_in_water_um2_per_um3": {"400 to 700 nm": 6.4, "700 to 1350 nm": 3.8}, "mean_interband_ε2_from_800_to_2500_nm": 13}, "structure": {"cell": {"a": 4.145, "c": 6.853}, "sites": [["Nb", "2a", 0, 0, 0], ["Ru", "2c", 0, 0.5, 0.25], ["Rh", "2d", 0, 0.5, 0.75], ["Ga", "2b", 0, 0, 0.5]], "relaxed_in": "r²SCAN", "starting_structure": "a calculated one from the Alexandria database"}, "ground_state": {"method": "r²SCAN", "program": "dft", "energy_above_hull_meV_per_atom": 55, "magnetic_order": "none"}, "notes_on_the_results": {"notes": ["The free electrons' plasma energy is 4.48 eV (1.8 across c and 7.3 along c). The plasmon is given for light polarised along c, where the crystal conducts best. That polarisation's ε₁ first rises through zero at 1.40 eV, but with an ε₂ of 12 that is too damped to count as a plasmon. The lowest zero that is sharp, or has little loss, is the plasmon at 14.91 eV.", "Up to 8 eV, the mean ε₂ of the transitions between bands has a local peak of 37 at 2.8 eV. For light polarised along c, the ε₂ of the transitions between bands is already over 1 at 0.3 eV, the lowest energy that is looked at, so no onset is given. A clear window, in which it stays under 1 just above the plasmon, is looked for only where the plasmon lies under 5 eV.", "At 633 nm, by axis, ε is 25 + 30i across c and 10 + 16i along c. Depending on the polarisation, it reflects 56% across c and 45% along c, a contrast of 11 points.", "Between 0.5 and 5 eV, a small sphere of it in water absorbs with its most prominent peak at 1.34 eV, where its cross-section for each volume is 5.3 μm² per μm³ and ε is −2.9 + 11i for the polarisation that absorbs most. By 5 eV that cross-section has risen further, to 45. The sphere's plasmon needs ε₁ near −3.5 and a small ε₂.", "From 0.38 eV to 1.20 eV the crystal is hyperbolic: ε₁ is negative for one polarisation and positive for another, and in both larger in size than ε₂. The loss matters least at 0.80 eV, where ε is 32 + 14i across c and −57 + 16i along c. Its lower end is set by the positive ε₁, and just beyond it ε is 15 + 16i across c. Its upper end is set by the negative ε₁, and just beyond it ε is −10 + 11i along c.", "Its free electrons move almost only along one direction. Such a metal often opens a gap by a Peierls distortion, which needs a larger cell or less symmetry than the relaxation allows."]}, "run_times": {"this_property": ["r²SCAN single point with independent-particle optics (4 atoms, 1,024 k-points, 64 bands, k·p interpolation between the k-points): 55 s on 4 vCPUs (AMD EPYC)."]}}